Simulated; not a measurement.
{"formula": "Cu2HgSiTe4", "space_group": "I-42m", "property": "point defect", "of": {"defect": "Hg vacancy"}, "method": {"name": "r²SCAN+rVV10 supercell at one k-point, searched from several starting structures in PBEsol, corrected for its size, and set against HSE06's band edges, with the energies of the states that are stable or nearly so from a larger supercell of 128 atoms", "program": "VASP 6.6.1, with our DFT code for the band edges and the permittivity, and pydefect 0.10.1 for the correction", "known_error": "This sort of defect wasn't checked systematically, but donors' levels deeper than 0.1 eV were 0.4 eV from measured ones on average, and anion vacancies' 0.6 eV; formation energies were 0.5 eV off for Schottky and Frenkel pairs, nearly all in halides, and a like calculation of neutral oxygen vacancies was 0.8 eV off; those tests had no larger supercell."}, "notes": ["At a charge of 0 or above, the vacancy's holes can bond the anions around it in many ways. So further starting structures brought those anions together, or moved one towards the empty site. The most promising new structures, if any, were also relaxed in r²SCAN+rVV10, and count where it finds them clearly lower. A still lower one isn't ruled out.", "The remaining notes are on the crystal's structure and ground state.", "The ground state's two gaps alone don't show whether spin–orbit coupling has inverted the bands.", "r²SCAN+rVV10 puts Cu's and Ag's filled d levels too high, so such a compound's gap is typically 0.6 to 1.1 eV too narrow, and can close.", "With spin–orbit coupling a gap in r²SCAN+rVV10 is usually too narrow, unless the bands are inverted, so it needn't be nearer the real one than the gap without."], "caution": "Some of these results are doubtful; see the notes after them.", "structure": {"cell": {"a": 6.116, "c": 11.78}, "sites": [["Cu", "4d", 0, 0.5, 0.25], ["Hg", "2a", 0, 0, 0], ["Si", "2b", 0, 0, 0.5], ["Te", "8i", 0.2295, 0.2295, 0.3646]], "relaxed_in": "r²SCAN+rVV10", "starting_structure": "a calculated one from the Materials Project"}, "values": {"host_band_gap_eV": 0.84, "stable_charges": [0, -1, -2], "transition_levels": [{"charges": "0/-1", "above_valence_band_eV": 0.02, "below_conduction_band_eV": 0.82, "kind": "shallow acceptor"}, {"charges": "-1/-2", "above_valence_band_eV": 0.1, "below_conduction_band_eV": 0.75, "kind": "shallow acceptor"}], "formation_energy_with_fermi_level_at_valence_band_top_eV": {"0": 1.36, "-1": 1.38, "-2": 1.48}, "formation_energy_with_fermi_level_in_mid_gap_eV": 0.63, "growth_for_these_energies": {"favours_the_defect": "most", "chemical_potentials_from_elements_at_0_K_eV": {"Hg": -0.19}, "in_equilibrium_with": ["solid Cu₃SiTe₄ from Alexandria", "solid Hg₂SiTe₄ (structure by analogy)"]}, "opposite_growth": {"chemical_potentials_from_elements_at_0_K_eV": {"Hg": -0.18}, "in_equilibrium_with": ["solid Cu₄Si from our own calculations", "solid HgTe from the Materials Project", "solid Hg₂SiTe₄ (structure by analogy)"], "adds_to_formation_energy_eV": 0.01}}, "ground_state": {"method": "r²SCAN+rVV10", "program": "our DFT code", "energy_above_hull_meV_per_atom": 0, "magnetic_order": "none"}, "notes_on_the_results": {"notes": ["Charges from +2 to −2 were calculated, in a supercell of 48 atoms whose images lie 11.3 Å apart. There, at one mean-value k-point, away from Γ, VASP relaxed ten defect structures with PBEsol, and then, with r²SCAN+rVV10, the best at each charge that the defect held. A relaxation stops, often at its first step in the second functional, once it is predicted to gain under 4 meV more in the first or 8 meV in the second, and that gain is counted. One that runs out of steps may have up to 50 meV left. The size correction (after Kumagai and Oba) uses a static permittivity of 13.5 to 16.0 by axis, from our DFT code's perturbation theory with r²SCAN. That functional gives this crystal a direct gap of only 0.36 eV, so the permittivity is a rough one, from a coarse k-mesh that avoids the points of high symmetry.", "Aligned by the mean electrostatic potential, HSE06's valence-band top lies 0.41 eV below r²SCAN+rVV10's, and its conduction-band bottom 0.14 eV above r²SCAN+rVV10's, whose gap is 0.30 eV with the supercell's settings. These values leave out spin–orbit coupling, which narrows the ground state's gap by 0.16 eV. Unless it is said below, a deep level stays put while those edges move, so its depth changes by that edge's shift.", "With r²SCAN+rVV10, VASP also relaxed the states that are stable or nearly so in a larger supercell, of 128 atoms whose images lie 17.0 Å apart, and corrected them likewise. That changed their energies by 0.00 eV at −2. The results include those changes, while the structures and any other state's energy are the first cell's. Counting from the valence-band top, the first cell alone gave (0/−1) shallow, about 0.024 eV from the valence-band top by a hydrogen-like model; (−1/−2) shallow, about 0.095 eV from the valence-band top by a hydrogen-like model.", "The level (0/−1) is shallow: no deeper state of its hole was found by a search that began in PBEsol, and a hydrogen-like model with a calculated band mass of 0.4 free-electron masses binds it by roughly 0.024 eV. The level (−1/−2) is shallow: no deeper state of its hole was found by a search that began in PBEsol, and a hydrogen-like model with a calculated band mass of 0.4 free-electron masses binds it by roughly 0.095 eV.", "At a charge of −2, its 4 nearest Te (at first 2.83 Å away) move about 0.25 Å inwards.", "With the Fermi level less than 0.11 eV below the conduction-band bottom its energy is below zero, so it would form until it had pushed the Fermi level back."]}, "run_times": {"this_property": ["Our DFT code, r²SCAN single point, 2 runs (8 atoms): 7 s (75 k-points) and 16 s (200 k-points) on 4 vCPUs (AMD EPYC).", "Our DFT code, r²SCAN single point with band energies, 4 runs (8 atoms, 5×5×5 k-mesh): from 11 s (bands at 3 k-points) to 19 s (bands at 70 k-points) on 4 vCPUs (AMD EPYC), summing to 55 s.", "Our DFT code, HSE06 single point with band energies (8 atoms, 75 k-points, bands at 2 k-points): 59 s on 16 vCPUs (AMD EPYC).", "Our DFT code, HSE06 single point (8 atoms, 75 k-points): 40 s on 16 vCPUs (AMD EPYC).", "Our DFT code, r²SCAN DFPT permittivity and Born charges with their ground state (8 atoms, 75 k-points): 3.9 min on 16 vCPUs (AMD EPYC).", "Our DFT code, r²SCAN DFPT Γ-point phonons with their ground state (8 atoms, 75 k-points): 12 min on 16 vCPUs (AMD EPYC).", "pydefect, finite-size charge corrections, 6 runs: 3 to 4 s each on 4 vCPUs (AMD EPYC), summing to 19 s.", "Its runs, timed or not, include those on the perfect crystal, and any on an element, but not those behind its hull of competing phases."]}}